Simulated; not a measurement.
{"formula": "SrMgSbF", "space_group": "P4/nmm", "property": "point defect", "of": {"defect": "O on F's site"}, "method": {"name": "r²SCAN supercell at one k-point, searched from several starting structures in PBEsol, relaxed in VASP, given its energies by single points in our DFT code, corrected for its size, and set against HSE06's band edges", "program": "VASP 6.6.1 for the supercells' structures, with our DFT code for their energies, our DFT code for the band edges and the permittivity, and pydefect 0.10.1 for the correction", "known_error": "Twenty-four acceptors' levels were 0.26 eV from measured ones on average, and mostly too deep; formation energies were 0.5 eV off for Schottky and Frenkel pairs, nearly all in halides, and a like calculation of neutral oxygen vacancies was 0.8 eV off. All those tests but the oxygen vacancies' had VASP's energies for the supercells, and not our DFT code's. The cells weren't relaxed again in our DFT code, which would usually change the energies only slightly."}, "notes": ["Charges from +1 to −1 were calculated, in a supercell of 48 atoms whose images lie 10.0 Å apart. There, at one mean-value k-point, away from Γ, VASP relaxed eight defect structures with PBEsol, and then, with r²SCAN, the best at each charge that the defect held. A relaxation stops, often at its first step in the second functional, once it is predicted to gain under 4 meV more in the first or 8 meV in the second, and that gain is counted. One that runs out of steps may have up to 50 meV left. The size correction (after Kumagai and Oba) uses a static permittivity of 14.8 to 15.7 by axis.", "F₂ and O₂ are taken as no richer than at 1000 K and 1 bar, and all else is at 0 K.", "Only the nearest neighbours are listed, so longer bonds may be left out.", "The remaining notes are on the crystal's structure and ground state.", "The gap in r²SCAN is typically 20 to 30% too narrow, by our tests.", "With spin–orbit coupling a gap in r²SCAN is usually too narrow, so it needn't be nearer the real one than the gap without."], "structure": {"origin_choice": 2, "cell": {"a": 4.467, "c": 9.442}, "sites": [["Sr", "2c", 0.25, 0.25, 0.3725], ["Mg", "2a", 0.75, 0.25, 0], ["Sb", "2c", 0.25, 0.25, 0.8121], ["F", "2b", 0.75, 0.25, 0.5]], "relaxed_in": "r²SCAN", "starting_structure": "a calculated one from the Alexandria database"}, "values": {"host_band_gap_eV": 1.69, "stable_charges": [0, -1], "transition_levels": [{"charges": "0/-1", "above_valence_band_eV": 0.03, "below_conduction_band_eV": 1.65, "kind": "shallow acceptor"}], "formation_energy_with_fermi_level_at_valence_band_top_eV": {"0": 2.07, "-1": 2.11}, "formation_energy_with_fermi_level_in_mid_gap_eV": 1.26, "growth_for_these_energies": {"favours_the_defect": "most", "chemical_potentials_from_elements_at_0_K_eV": {"O": -4.83, "F": -5.26}, "in_equilibrium_with": ["the phases into which the crystal would decompose, in its place", "solid SrF₂ from the Materials Project", "solid SrMg₂Sb₂ from the Materials Project", "solid MgO from the Materials Project", "solid SrSb (structure by analogy)"]}}, "ground_state": {"method": "r²SCAN", "program": "our DFT code", "energy_above_hull_meV_per_atom": 24, "magnetic_order": "none"}, "notes_on_the_results": {"notes": ["Aligned by the mean electrostatic potential, HSE06's valence-band top lies 0.20 eV below r²SCAN's, and its conduction-band bottom 0.03 eV below r²SCAN's, whose gap is 1.52 eV with the supercell's settings. These values leave out spin–orbit coupling, which narrows the ground state's gap by 0.17 eV. Unless it is said below, a deep level stays put while those edges move, so its depth changes by that edge's shift.", "The formation energies and levels are from single points in our DFT code with r²SCAN, at the same k-point, on the structures that VASP relaxed: the perfect cell's and the defect's at a charge of −1. The elements' energies are our DFT code's too, as the chemical potentials are. The structures, the spins, the orbitals that decide which states count and the band masses are VASP's. So are r²SCAN's own gap and band edges above.", "The level (0/−1) is shallow: no deeper state of its hole was found by a search that began in PBEsol, and a hydrogen-like model with a calculated band mass of 0.55 free-electron masses binds it by roughly 0.033 eV.", "At a charge of −1, it has 4 Sr at 2.38 Å, where F had 4 Sr at 2.54 Å.", "These energies put the crystal 24 meV per atom above its competing phases of other formulas, which is within the functional's error, so it is taken as level with them, which narrows the chemical potentials' range or fixes them."]}, "run_times": {"this_property": ["Our DFT code, HSE06 single point with band energies (8 atoms, 75 k-points, bands at 3 k-points): 37 s on 16 vCPUs (AMD EPYC).", "Our DFT code, r²SCAN single point with band energies (8 atoms, 147 k-points, bands at 4 k-points): 7 s on 4 vCPUs (AMD EPYC).", "Our DFT code, r²SCAN DFPT Γ-point phonons, permittivity and Born charges with their ground state (8 atoms, 72 k-points, 200-point k-mesh for the density and further k-points of its own for the field's response): 53 s on 16 vCPUs (AMD EPYC).", "pydefect, finite-size charge corrections, 7 runs: 2 to 3 s each on 4 vCPUs, summing to 17 s.", "Our DFT code, r²SCAN single point, 2 runs (48 atoms, 1 k-point): 28 s (charged cell) and 30 s on 4 vCPUs (Intel Xeon).", "Its runs, timed or not, include those on the perfect crystal, and any on an element, but not those behind its hull of competing phases."]}}